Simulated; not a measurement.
{"formula": "Ru2MnGe", "space_group": "Fm-3m", "property": "relaxed structure and ground state", "method": {"name": "AM05", "program": "VASP 6.6.1", "in_general": "The crystal is relaxed with density functional theory in VASP, a plane-wave PAW code, using AM05, a GGA functional, with spin. DFT starts from a learned potential's guess (PET-MAD or PET-OMat) where that lies near the starting structure, and from the starting structure too where the guess goes far. A few collinear magnetic orders are tried wherever a moment survives, and the relaxation keeps the starting symmetry unless such an order lowers it. All this is at 0 K, for perfectly ordered crystals, without zero-point energy, spin–orbit coupling, a Hubbard U or long-range dispersion forces. VASP gives the energies, forces and stresses, and our own optimiser moves the atoms and the cell, with the stress corrected for the finite cutoff."}, "values": {"volume_Å3_per_atom": 12.96, "density_g_per_cm3": 10.56, "formation_energy_eV_per_atom": -0.254, "band_gap_eV": 0.0, "magnetic_order": "antiferromagnetic", "net_spin_moment_μB_per_formula_unit": 0.0, "largest_atomic_spin_moment_μB": 2.93}, "structure": {"cell": {"a": 5.918}, "sites": [["Ru", "8c", 0.25, 0.25, 0.25], ["Mn", "4a", 0, 0, 0], ["Ge", "4b", 0.5, 0.5, 0.5]], "relaxed_in": "AM05", "starting_structure": "a calculated one from the Materials Cloud three-dimensional crystals database, as copied in the data set Massive Atomic Diversity", "before_relaxation": {"space_group": "Fm-3m", "cell": {"a": 5.924}, "sites": [["Ru", "8c", 0.25, 0.25, 0.25], ["Mn", "4a", 0, 0, 0], ["Ge", "4b", 0.5, 0.5, 0.5]]}}, "notes_on_the_results": {"notes": ["Relaxed Ru₂MnGe: space group Fm-3m, 4 atoms in the primitive cell, 12.96 Å³ per atom, 10.56 g/cm³", "Neighbours: Ru has 4 Mn at 2.56 Å, 4 Ge at 2.56 Å and 6 Ru at 2.96 Å. Mn has 8 Ru at 2.56 Å and 6 Ge at 2.96 Å. Ge has 8 Ru at 2.56 Å and 6 Mn at 2.96 Å.", "Formation energy: −0.254 eV per atom, from hcp Ru (space group P6_3/mmc), fcc Mn (space group Fm-3m, not its usual form) and Ge (space group Fd-3m).", "Magnetism: antiferromagnetic, with no net moment. Spins are opposed in half of the Mn–Mn pairs at 4.18 Å and in all at 5.92 Å. The spins form alternating (111) layers, 3.4 Å apart. The moments within atomic spheres, whose radii are about 0.4 of each atom's shortest bond and so grow with it, are Ru ±0.07, Mn ±2.93 μB.", "This is the lowest state found from five collinear starts. On the structure relaxed from parallel spins, rougher runs with fewer k-points give the states these energies in meV per Mn, by the share of Mn–Mn pairs that are opposed: this order (half at 4.18 Å and all at 5.92 Å), −36; parallel, 0; 2/3 at 4.18 Å and none at 5.92 Å, +50; 2/3 at 4.18 Å and 1/3 at 5.92 Å, +66. With each relaxed and with the full k-points, this state lies 33 meV per Mn below parallel spins. The list leaves out the state without moments, which lies at +967.", "Band gap (AM05): none, so it is a metal. The density of states at the Fermi level, averaged over about 0.1 eV, is 0.63 per eV per atom."]}, "run_times": {"this_calculation": ["VASP, AM05 single point, 8 runs: from 16 s (4 atoms, 432 k-points, light settings) to 2.1 min (8 atoms, 500 k-points, spin-polarised) on 16 vCPUs, summing to 6.7 min.", "VASP, AM05 single point (16 atoms, 128 k-points, spin-polarised, light settings): 2.5 min on 32 vCPUs (AMD EPYC).", "The learned potential PET-OMat, finite-difference Hessian to precondition DFT's relaxation, 4 runs: from 10 s (8 atoms) to 11 s (4 atoms) on 4 vCPUs (AMD EPYC), summing to 42 s.", "VASP, AM05 relaxation, 4 runs (spin-polarised): from 85 s (4 atoms, 7×7×7 k-mesh, 3 steps) to 5.4 min (8 atoms, 500 k-points, 3 steps) on 16 vCPUs (AMD EPYC), summing to 13 min.", "VASP, AM05 single point with band energies (8 atoms, 500 k-points, bands at 150 k-points, spin-polarised): 6.7 min on 16 vCPUs (AMD EPYC).", "Together these used 8.5 vCPU-hours."]}}